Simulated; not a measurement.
{"formula": "Fe2SiO4", "space_group": "Pnma", "property": "the elastic constants, and the bulk, shear and Young's moduli", "method": {"name": "small strains, starting from the crystal as relaxed in AM05", "program": "VASP 6.6.1", "run_in": "AM05", "as_run": ["VASP strained the relaxed crystal, in AM05."], "in_general": "The cell is strained slightly along each independent direction, its atoms are relaxed, and the elastic constants are read from the stresses, in the ground state's own method and magnetic order. The moduli are Hill's means for a dense polycrystal at 0 K. They say how a perfect crystal gives at first, and nothing of when it yields or breaks. Our DFT code, VASP or ABINIT gives the forces and stresses, and our own scripts fit the constants to them. Outside our DFT code they also relax the atoms, and they correct VASP's stress for its cutoff.", "caveats": ["The ground state's runs didn't search the filling of the open d or f shell, so a state of lower energy, perhaps with a gap, may have been missed."]}, "notes": ["VASP strained the relaxed crystal, in AM05."], "structure": {"cell": {"a": 9.946, "b": 5.815, "c": 5.011}, "sites": [["Fe", "4a", 0, 0, 0], ["Fe", "4c", 0.2392, 0.25, 0.4918], ["Si", "4c", 0.4093, 0.25, 0.9263], ["O", "4c", 0.0611, 0.25, 0.7112], ["O", "4c", 0.4105, 0.25, 0.2502], ["O", "8d", 0.1657, 0.5266, 0.2851]], "relaxed_in": "AM05", "starting_structure": "a measured one from the Crystallography Open Database"}, "values": {"bulk_modulus_in_GPa": null, "shear_modulus_in_GPa": null, "Young's_modulus_in_GPa": null}, "notes_on_the_results": {"notes": ["Stiffness: no result. A strained cell's calculation didn't finish."]}, "run_times": {"this_calculation": ["The learned potential PET-OMat, finite-difference Hessian to precondition DFT's relaxation, 5 runs (28 atoms): 14 to 16 s each on 4 vCPUs (AMD EPYC), summing to 75 s.", "VASP, AM05 relaxation in a fixed cell for the elastic constants, 4 runs (28 atoms, 720 k-points, spin-polarised): from 4.4 h (6 steps) to 8.3 h (5 steps) on 32 vCPUs, summing to 24 h.", "VASP, AM05 relaxation in a fixed cell for the elastic constants, unfinished (28 atoms, 720 k-points, spin-polarised): 10 h on 32 vCPUs (AMD EPYC).", "Together these used 1103 vCPU-hours."]}}